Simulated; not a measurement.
{"formula": "MgZr2", "space_group": "Cmcm", "property": "Bader charges", "method": {"name": "r²SCAN, with Bader's analysis of the density", "program": "our DFT code", "known_error": "In our tests on over 100 crystals, our DFT code's and VASP's mean charges of an element differed by 0.01 e in the median, and by about 0.3 e at most, in perchlorates, where our DFT code's match a calculation with all the electrons."}, "notes": ["Sites are numbered by element in the order of the structure's list, and are given only where an element's atoms differ by 0.05 e or more.", "A Bader charge is not an oxidation state: in a salt it's usually smaller, and in an alloy it also counts how the atoms share the space.", "Our own script averages the atoms' charges, and gives any maximum of the density on a bond between two like atoms of a non-metal or metalloid to those atoms.", "Electrons between the atoms, as in an electride, count as an atom's unless the density has a maximum there."], "caution": "The crystal's structure or ground state is in some doubt; see the notes after the results.", "values": {"mean_charges_e": {"Mg": 1.2, "Zr": -0.6}, "charges_of_unlike_sites_e": {"Zr1": -1.03, "Zr2": -0.17}, "mean_basin_volumes_Å3": {"Mg": 9.4, "Zr": 29.9}}, "structure": {"cell": {"a": 3.137, "b": 16.846, "c": 5.239}, "sites": [["Mg", "4c", 0, 0.0505, 0.25], ["Zr", "4c", 0, 0.3809, 0.25], ["Zr", "4c", 0, 0.7208, 0.25]], "relaxed_in": "r²SCAN", "starting_structure": "a calculated one from the Open Quantum Materials Database"}, "ground_state": {"method": "r²SCAN", "program": "our DFT code", "energy_above_hull_meV_per_atom": 41, "magnetic_order": "antiferromagnetic", "kind_of_order_is_decided_in_this_method": false}, "notes_on_the_results": {"notes": ["The remaining notes are on the crystal's structure and ground state.", "Another structure of this formula, one built by analogy in space group I4/mmm, lies 28 meV per atom below the crystal.", "The magnetic order is undecided, since the lowest states are too close to rank with confidence. Only some starts reach its moments, and DFT often gives such a metal moments that the real one lacks, so this one's may not be real."]}, "run_times": {"this_property": ["Our DFT code, r²SCAN single point with Bader charges (6 atoms, 864 k-points, spin-polarised): 57 s on 16 vCPUs (Intel Xeon)."]}}